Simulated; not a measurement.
{"series": "dissociative adsorption, as the site changes (reaction: BH₃(g) → BH₂* + H*; crystal: Si; face: (110); cover of the other sites: H)", "what_changes": "the site", "about": "These values are gathered from the members' own records, and the series may have further members that aren't given here. A pair of members is compared in the methods that have both. The methods disagree on it if two put it in opposite orders, each by more than any stated margin, and it's otherwise too close to tell if one is within that margin. Signs are counted likewise. A percentage is null where the mean size is within the margin. Agreement between methods doesn't show that they're right.", "quantities": [{"quantity": "the largest rise on the whole way from the reactants to the products, any desorption included, in eV", "methods_and_checks": [{"for": ["at two bonded surface atoms (bare Si and bare Si)"], "about": "Plane-wave PAW DFT on slabs in the DFT code, with no zero-point terms. A learned potential proposed the structures, r²SCAN+rVV10 converged them, and any other method is a single point on those. This sort of step missed our check against measurements. Against 3 measured activation energies of hydrides' and HCl's sticking on Si(001) and Ge(001), with zero-point terms added and the lowest of our mechanisms for each, r²SCAN+rVV10 was off by 0.33 eV on average (98% of their mean size), and too low in each. On the same structures the error was 0.26 eV (77%) in HSE06-D3(BJ), 0.21 eV (62%) in rev-vdW-DF2, 0.19 eV (57%) in RPBE. An apparent activation energy of sticking is only a rough measure of the saddle's energy from the gas. RPBE has no dispersion term, so can put a state that dispersion binds, as it does a large adsorbed molecule, far too high. The methods' agreement is therefore also counted without it. A value “on a cluster” is a hybrid's on the slab, corrected to the named method on a cluster that is cut from it, and so isn't independent of that hybrid's."}, {"for": ["at two top atoms that face each other across a trough (bare Si and bare Si)"], "about": "Plane-wave PAW DFT on slabs in the DFT code, with no zero-point terms. A learned potential proposed the structures, r²SCAN+rVV10 converged them, and any other method is a single point on those. This sort of step missed our check against measurements. Against 3 measured activation energies of hydrides' and HCl's sticking on Si(001) and Ge(001), with zero-point terms added and the lowest of our mechanisms for each, r²SCAN+rVV10 was off by 0.33 eV on average (98% of their mean size), and too low in each. On the same structures the error was 0.26 eV (77%) in HSE06-D3(BJ), 0.21 eV (62%) in rev-vdW-DF2, 0.19 eV (57%) in RPBE. An apparent activation energy of sticking is only a rough measure of the saddle's energy from the gas. RPBE has no dispersion term, so can put a state that dispersion binds, as it does a large adsorbed molecule, far too high. The methods' agreement is therefore also counted without it."}], "members": [{"member": "at two bonded surface atoms (bare Si and bare Si)", "note": "Its own record lists a doubt. Its path starts with one bond already parted, for which no saddle was located.", "r²SCAN+rVV10": 0.03, "CCSD(T) on a cluster": -0.01, "HSE06-D3(BJ)": 0.02, "rev-vdW-DF2": 0.03, "RPBE": 0.03, "ωB97M-V on a cluster": -0.01}, {"member": "at two top atoms that face each other across a trough (bare Si and bare Si)", "note": "No saddle was found.", "r²SCAN+rVV10": 0.0}]}, {"quantity": "the reaction energy, in eV", "methods_and_checks": [{"for": ["at two bonded surface atoms (bare Si and bare Si)"], "about": "Plane-wave PAW DFT on slabs in the DFT code, with no zero-point terms. A learned potential proposed the structures, r²SCAN+rVV10 converged them, and any other method is a single point on those. This sort of step missed our check against measurements. Against 3 measured activation energies of hydrides' and HCl's sticking on Si(001) and Ge(001), with zero-point terms added and the lowest of our mechanisms for each, r²SCAN+rVV10 was off by 0.33 eV on average (98% of their mean size), and too low in each. On the same structures the error was 0.26 eV (77%) in HSE06-D3(BJ), 0.21 eV (62%) in rev-vdW-DF2, 0.19 eV (57%) in RPBE. An apparent activation energy of sticking is only a rough measure of the saddle's energy from the gas. RPBE has no dispersion term, so can put a state that dispersion binds, as it does a large adsorbed molecule, far too high. The methods' agreement is therefore also counted without it. A value “on a cluster” is a hybrid's on the slab, corrected to the named method on a cluster that is cut from it, and so isn't independent of that hybrid's."}, {"for": ["at two top atoms that face each other across a trough (bare Si and bare Si)"], "about": "Plane-wave PAW DFT on slabs in the DFT code, with no zero-point terms. A learned potential proposed the structures, r²SCAN+rVV10 converged them, and any other method is a single point on those. This sort of step missed our check against measurements. Against 3 measured activation energies of hydrides' and HCl's sticking on Si(001) and Ge(001), with zero-point terms added and the lowest of our mechanisms for each, r²SCAN+rVV10 was off by 0.33 eV on average (98% of their mean size), and too low in each. On the same structures the error was 0.26 eV (77%) in HSE06-D3(BJ), 0.21 eV (62%) in rev-vdW-DF2, 0.19 eV (57%) in RPBE. An apparent activation energy of sticking is only a rough measure of the saddle's energy from the gas. RPBE has no dispersion term, so can put a state that dispersion binds, as it does a large adsorbed molecule, far too high. The methods' agreement is therefore also counted without it."}], "members": [{"member": "at two bonded surface atoms (bare Si and bare Si)", "note": "Its own record lists a doubt.", "r²SCAN+rVV10": -2.23, "CCSD(T) on a cluster": -2.1, "HSE06-D3(BJ)": -2.18, "rev-vdW-DF2": -2.01, "RPBE": -1.67, "ωB97M-V on a cluster": -2.12}, {"member": "at two top atoms that face each other across a trough (bare Si and bare Si)", "r²SCAN+rVV10": -2.24, "HSE06-D3(BJ)": -2.28, "rev-vdW-DF2": -2.24, "RPBE": -1.83, "ωB97M-V": -2.54}], "agreement": {"margin": 0.03, "all methods but CCSD(T) on a cluster and RPBE and ωB97M-V on a cluster": {"on_each_member's_sign": {"agree": 2, "disagree": 0}, "on_each_pair's_order": {"agree": 0, "disagree": 0, "too_close_to_tell": 1}}, "all methods": {"on_each_member's_sign": {"agree": 2, "disagree": 0}, "on_each_pair's_order": {"agree": 0, "disagree": 0, "too_close_to_tell": 1}}, "HSE06-D3(BJ) against r²SCAN+rVV10": {"on_each_member's_sign": {"agree": 2, "disagree": 0}, "on_each_pair's_order": {"agree": 0, "disagree": 0, "too_close_to_tell": 1}, "mean_difference": 0.005, "mean_absolute_difference_as_percent_of_the_mean_size": 2.0, "mean_absolute_difference_in_changes_between_members_as_percent_of_their_mean_size": null}, "rev-vdW-DF2 against r²SCAN+rVV10": {"on_each_member's_sign": {"agree": 2, "disagree": 0}, "on_each_pair's_order": {"agree": 0, "disagree": 0, "too_close_to_tell": 1}, "mean_difference": 0.11, "mean_absolute_difference_as_percent_of_the_mean_size": 4.9, "mean_absolute_difference_in_changes_between_members_as_percent_of_their_mean_size": null}, "RPBE against r²SCAN+rVV10": {"on_each_member's_sign": {"agree": 2, "disagree": 0}, "on_each_pair's_order": {"agree": 0, "disagree": 0, "too_close_to_tell": 1}, "mean_difference": 0.485, "mean_absolute_difference_as_percent_of_the_mean_size": 21.7, "mean_absolute_difference_in_changes_between_members_as_percent_of_their_mean_size": null}}}]}